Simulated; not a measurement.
{"formula": "Y3Mg2Zn", "space_group": "P4/mmm", "property": "electric field gradients and quadrupole couplings", "method": {"name": "r²SCAN", "program": "dft", "known_error": "In our tests on 74 crystals, none a known magnet or with a U, 83 quadrupole couplings lay typically 10% from the measured ones, but small ones can be far off, and in four salts with nearly degenerate d orbitals Fe's Mössbauer splittings were mostly 1.6 to 3 times too large."}, "notes": ["The gradients are for atoms at rest. Vzz is the tensor's principal value of largest size. A coupling is the size of eQVzz/h, for the isotope's tabulated quadrupole moment Q (Stone, IAEA, INDC(NDS)-0833, 2021). A site's number counts its element's sites in the structure's order.", "The gradients are those of the magnetic state, whose order, uneven filling of the orbitals or slight distortion can give a site a gradient or an asymmetry that the structure's symmetry forbids. Where it makes a site's atoms differ, the largest is given. An NQR line leaves out the hyperfine field of that order, which would split it."], "caution": "Some of these results are doubtful; see the notes after them.", "structure": {"cell": {"a": 3.671, "c": 11.553}, "sites": [["Y", "1a", 0, 0, 0], ["Y", "2g", 0, 0, 0.3532], ["Mg", "2h", 0.5, 0.5, 0.1734], ["Zn", "1d", 0.5, 0.5, 0.5]], "relaxed_in": "r²SCAN", "starting_structure": "a calculated one from the Alexandria database"}, "values": {"sites": {"Y1": {"Vzz_1e21_V_per_m2": null}, "Y2": {"Vzz_1e21_V_per_m2": 0.61, "asymmetry": 0.0}, "Mg": {"Vzz_1e21_V_per_m2": 0.01}, "Zn": {"Vzz_1e21_V_per_m2": -0.58, "asymmetry": 0.0, "Vzz_axis": "along c", "isotope": "67Zn", "quadrupole_coupling_size_MHz": 1.72, "highest_NQR_line_MHz": 0.517}}}, "ground_state": {"method": "r²SCAN", "program": "dft", "energy_above_hull_meV_per_atom": 6, "magnetic_order": "ferromagnetic", "kind_of_order_is_decided_in_this_method": false}, "notes_on_the_results": {"notes": ["In 10²¹ V/m², Vzz comes out as −0.16 (asymmetry 0.00) at Y1. That isn't given as a value, since it changes much with the k-points.", "At Zn, a coarser mesh of k-points changes the gradient by 5%.", "At Y2 and Mg, a coarser mesh of k-points may change the gradient by up to a quarter, or by 0.04 × 10²¹ V/m² where it is small.", "At Mg the asymmetry comes out as 0.00, and 25Mg's coupling and highest NQR line as 0.069 and 0.021 MHz. Only Vzz is given as a value, and it shows only that the gradient is near zero, since in a metal so small a one may be mostly the k-mesh's noise.", "The remaining notes are on the crystal's structure and ground state.", "DFT often gives a metal weak moments that the real one lacks, so this one's may not be real."]}, "run_times": {"this_property": ["r²SCAN single point with electric field gradients, 2 runs (6 atoms, spin-polarised): 76 s (2,420 k-points) and 3.7 min (1,152 k-points) on 16 vCPUs (AMD EPYC)."]}}